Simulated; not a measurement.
{"formula": "Fe2O3", "space_group": "R-3c", "property": "relaxed structure and ground state", "method": {"name": "PBE", "program": "dft", "in_general": "The crystal is relaxed with density functional theory in a plane-wave PAW code, using PBE, a GGA functional, with spin. DFT starts from a learned potential's guess (PET-MAD or PET-OMat) where that lies near the starting structure, and from the starting structure too where the guess goes far. A few collinear magnetic orders are tried wherever a moment survives, and the relaxation keeps the starting symmetry unless such an order lowers it. All this is at 0 K, for perfectly ordered crystals, without zero-point energy, spin–orbit coupling, a Hubbard U or long-range dispersion forces."}, "caution": "Some of these results are doubtful; see the notes after them.", "structure": {"cell": {"a": 5.007, "c": 13.869}, "sites": [["Fe", "12c", 0, 0, 0.144], ["O", "18e", 0.3098, 0, 0.25]], "relaxed_in": "PBE", "starting_structure": "a measured one from the Crystallography Open Database", "before_relaxation": {"space_group": "R-3c", "cell": {"a": 5.036, "c": 13.747}, "sites": [["Fe", "12c", 0, 0, 0.1448], ["O", "18e", 0.3061, 0, 0.25]]}}, "values": {"volume_Å3_per_atom": 10.04, "density_g_per_cm3": 5.28, "formation_energy_eV_per_atom": -1.277, "band_gap_eV": 0.56, "least_direct_gap_eV": 0.58, "magnetic_order": "antiferromagnetic", "net_spin_moment_μB_per_formula_unit": 0.0, "largest_atomic_spin_moment_μB": 3.32}, "measured": ["Measured at an unlisted temperature: a = 5.036 Å and c = 13.747 Å (Maslen et al., Acta Crystallographica B, 1994; COD 2101167). The relaxed volume is 0.3% smaller. In the measured cell, the relaxed fractional coordinates put every atom within 0.02 Å of its measured place."], "notes_on_the_results": {"notes": ["Relaxed Fe₂O₃: space group R-3c, 10 atoms in the primitive cell, 10.04 Å³ per atom, 5.28 g/cm³", "Neighbours: Fe has 6 O (3 at 1.92 and 3 at 2.14 Å) [FeO₆ octahedron, uneven bonds, angles 78 to 102°]. O has 4 Fe (2 at 1.92 and 2 at 2.14 Å). The shortest Fe–Fe distance is 2.94 Å.", "Formation energy: −1.277 eV per atom, from ferromagnetic bcc Fe (space group Im-3m) and O₂ molecules.", "Magnetism: undecided, since the states that were compared may fill their orbitals differently. The results here are for the one that ends lowest, which is antiferromagnetic, with no net moment. Spins are opposed in all of the Fe–Fe pairs at 2.94 Å and in none at 2.96 Å. The moments within atomic spheres, whose radii are about 0.4 of each atom's shortest bond and so grow with it, are Fe ±3.32 μB.", "This is the lowest state found from 28 collinear starts. On one structure close to the final one, rougher runs with fewer k-points give the states these energies in meV per Fe, by the share of Fe–Fe pairs that are opposed: this order (all at 2.94 Å, none at 2.96 Å and all at 3.70 Å), −508; none at 2.94 Å, half at 2.96 Å and half at 3.70 Å, −383; all at 2.94 Å, all at 2.96 Å and none at 3.70 Å, −294; none at 2.94 Å, all at 2.96 Å and all at 3.70 Å, −259; parallel, 0. With each relaxed and with the full k-points, this state lies 222 meV per Fe below parallel spins. The list leaves out further states, from −120 up. In the list, the states at −259 and 0 are metals.", "The starting symmetry leaves electrons in a partly filled degenerate level, which this order's lower symmetry splits. Parallel spins weren't found with it split alike, so the difference between the two isn't a coupling of spins alone, and isn't counted as one.", "Band gap (PBE): 0.56 eV, indirect, from a point near k = (0.13, 0.46, 0.14) to a point near k = (0.45, 0, 0.94). At their nearest, the two edges' k-points lie 0.19 Å⁻¹ apart. The least direct gap is 0.58 eV, at a point near k = (0.11, 0.48, 0.15). Here k is in the reciprocal axes of the conventional cell."]}, "run_times": {"this_calculation": ["PBE single point, 33 runs: from 4 s (10 atoms, 108 k-points, spin-polarised) to 31 s (10 atoms, 11×11×11 k-mesh, spin-polarised) on 4 vCPUs (Intel Xeon), summing to 6.6 min.", "PBE relaxation, 6 runs (spin-polarised): from 5 s (10 atoms, 448 k-points, 4 steps) to 35 s (20 atoms, 210 k-points, 7 steps) on 16 vCPUs, summing to 89 s.", "PBE single point with band energies, 2 runs (10 atoms, 432 k-points, spin-polarised): 9 s (bands at 250 k-points) and 12 s (bands at 105 k-points) on 16 vCPUs (Intel Xeon).", "PBE single point with band energies (10 atoms, 432 k-points, bands at 60 k-points, spin-polarised): 24 s on 4 vCPUs (Intel Xeon).", "Together these used 57 vCPU-minutes."]}}